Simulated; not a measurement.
{"formula": "RbNaThSe3", "space_group": "P2_1/m", "property": "electric field gradients and quadrupole couplings", "method": {"name": "r²SCAN+rVV10", "program": "dft", "known_error": "In our tests on 74 crystals, 83 quadrupole couplings of various elements lay typically 10% from the measured ones, and within 25% four times in five, though small ones can be far off."}, "notes": ["The gradients are for atoms at rest. Vzz is the tensor's principal value of largest size. A coupling is the size of eQVzz/h, for the isotope's tabulated quadrupole moment Q (Stone, IAEA, INDC(NDS)-0833, 2021). A site's number counts its element's sites in the structure's order.", "Spin–orbit coupling is left out, which can move the gradients at and beside Th. In our tests it moved some heavy elements' by next to nothing, and Bi's in Bi₂Se₃ by over half.", "We haven't compared a gradient at Th with measurement, so the known error doesn't cover it.", "The remaining notes are on the crystal's structure and ground state.", "The gap in r²SCAN+rVV10 is typically 20 to 30% too narrow, by our tests."], "caution": "Some of these results are doubtful; see the notes after them.", "structure": {"cell": {"a": 8.18, "b": 4.368, "c": 10.268, "beta": 93.13}, "sites": [["Rb", "2e", 0.0779, 0.25, 0.1647], ["Na", "2e", 0.7698, 0.25, 0.5037], ["Th", "2e", 0.4146, 0.25, 0.8083], ["Se", "2e", 0.1203, 0.25, 0.6611], ["Se", "2e", 0.4389, 0.25, 0.3304], ["Se", "2e", 0.6945, 0.25, 0.0156]], "relaxed_in": "r²SCAN+rVV10", "starting_structure": "a calculated one from the Alexandria database"}, "values": {"sites": {"Rb": {"Vzz_1e21_V_per_m2": -4.59, "asymmetry": 0.26, "isotope": "87Rb", "quadrupole_coupling_size_MHz": 14.8, "highest_NQR_line_MHz": 7.49}, "Na": {"Vzz_1e21_V_per_m2": 0.28, "asymmetry": 1.0, "isotope": "23Na", "quadrupole_coupling_size_MHz": 0.692, "highest_NQR_line_MHz": 0.399}, "Th": {"Vzz_1e21_V_per_m2": 12.7, "asymmetry": 0.09, "isotope": "229Th", "quadrupole_coupling_size_MHz": 956, "highest_NQR_line_MHz": 286}, "Se1": {"Vzz_1e21_V_per_m2": 3.5, "asymmetry": 0.51}, "Se2": {"Vzz_1e21_V_per_m2": -1.85, "asymmetry": 0.27}, "Se3": {"Vzz_1e21_V_per_m2": -1.45, "asymmetry": 0.79}}}, "ground_state": {"method": "r²SCAN+rVV10", "program": "dft", "energy_above_hull_meV_per_atom": 53, "magnetic_order": "none"}, "notes_on_the_results": {"notes": ["Where the asymmetry is near 1, Vzz's sign and axis say little.", "The remaining notes are on the crystal's structure and ground state.", "The crystal's relaxation moved far from the starting structure."]}, "run_times": {"this_property": ["r²SCAN+rVV10 single point with electric field gradients (12 atoms, 120 k-points): 17 s on 16 vCPUs (Intel Xeon)."]}}